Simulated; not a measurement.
{"formula": "Eu3Y(PO4)4", "space_group": "Cm", "property": "orbital make-up of the electronic states", "method": {"name": "r²SCAN, with Löwdin's projections of the states", "program": "our DFT code", "known_error": "In our tests on 61 crystals, our DFT code and VASP agreed within 0.05 eV on a centre and 1 point on a share nine times in ten, but another choice of orbitals often changes a share by 10 to 60% of itself, and typically moves a centre by 0.1 eV, or by 0.3 for an early metal's d and 0.7 for a metal's p."}, "notes": ["Our DFT code projects the states on free atoms' orbitals, made orthogonal by Löwdin's method, and our own script averages over energy, so counts and shares are approximate.", "The remaining notes are on the crystal's structure and ground state.", "r²SCAN puts Eu's filled 4f levels too high, which narrows the gap of a compound of divalent Eu or closes it, and its volume can be 5% too small. It also binds trivalent Eu too weakly, by about 0.6 eV for each Eu atom beyond its usual error, in our test against measurement.", "Beside the open 4f shell of trivalent Ce, Eu or Yb, the gap in r²SCAN usually opens at the 4f levels, and was 4 to 8 times too narrow in our tests on five oxides.", "r²SCAN can choose the wrong magnetic order, or give one to a crystal that really has none."], "caution": "The crystal's structure or ground state is in some doubt; see the notes after the results.", "structure": {"cell": {"a": 9.292, "b": 7.007, "c": 9.293, "beta": 97.88}, "sites": [["Eu", "2a", 0, 0, 0], ["Eu", "2a", 0.1246, 0, 0.6234], ["Eu", "2a", 0.5, 0, 0.498], ["Y", "2a", 0.6235, 0, 0.1226], ["P", "2a", 0.2501, 0, 0.2455], ["P", "2a", 0.3756, 0, 0.8744], ["P", "2a", 0.7476, 0, 0.7503], ["P", "2a", 0.8716, 0, 0.3709], ["O", "2a", 0.2106, 0, 0.8813], ["O", "2a", 0.2401, 0, 0.4093], ["O", "2a", 0.3822, 0, 0.7093], ["O", "2a", 0.4142, 0, 0.2353], ["O", "2a", 0.7062, 0, 0.3769], ["O", "2a", 0.7376, 0, 0.9143], ["O", "2a", 0.8781, 0, 0.2057], ["O", "2a", 0.9114, 0, 0.7405], ["O", "4b", 0.1709, 0.1734, 0.1674], ["O", "4b", 0.1692, 0.3277, 0.6709], ["O", "4b", 0.449, 0.327, 0.4485], ["O", "4b", 0.4542, 0.1718, 0.9527]], "relaxed_in": "r²SCAN", "starting_structure": "a guess, made by putting other elements into another crystal's structure, and relaxing or resizing it with learned potentials"}, "values": {"filled_shells": null, "shares_of_the_band_edges_percent": null}, "ground_state": {"method": "r²SCAN", "program": "our DFT code", "energy_above_hull_meV_per_atom": 5, "magnetic_order": "ferromagnetic", "kind_of_order_is_decided_in_this_method": false}, "notes_on_the_results": {"notes": ["A run for this analysis departs from the ground state's: the gap between the same k-points is 0.30 eV in place of 0.63. So one of the two isn't converged, or they are in different states. For that reason its figures, which follow, don't count as the crystal's values. Filled states per atom, of the shells that this analysis covers, with their centre, and in brackets their mean energies around the 10% and the 90% mark: Eu 5d, 1.1 electrons at −3.58 eV (−6.37 to −1.27); Eu 4f, 6.1 electrons at −0.98 eV (−2.08 to −0.17); Y 4d, 1.1 electrons at −3.50 eV (−6.28 to −1.24); P 3p, 1.0 electrons at −5.22 eV (−5.70 to −3.46); O 2p, 4.9 electrons at −2.79 eV (−5.91 to −0.70). Energies are from the valence-band top, and states are counted down to −12 eV. A shell may have gaps between its marks, and a little weight in a distant band can pull either one far out. The d shells of Eu and Y are wide enough to take in part of their neighbours' states, so their counts can be too high.", "A run for this analysis departs from the ground state's: the gap between the same k-points is 0.30 eV in place of 0.63. So one of the two isn't converged, or they are in different states. For that reason its figures, which follow, don't count as the crystal's values. States within 0.3 eV of the valence-band top: 64% Eu 4f, 34% O 2p and 1% Eu 5d. The highest filled state itself is 72% Eu 4f, 26% O 2p and 1% Eu 5d. States within 0.3 eV of the conduction-band bottom: 89% Eu 4f and 9% O 2p. The lowest empty state itself is 90% Eu 4f, 8% O 2p and 1% Eu 5d. The analysis covers only Eu 5d, Eu 4f, Y 4d, P 3p and O 2p, so any other shell, such as the s of Eu and Y, counts among the other orbitals, however large its part. The other spin's edge lies 0.18 eV below the top and 3.83 eV above the bottom. The top and the bottom have the same spin.", "The remaining notes are on the crystal's structure and ground state.", "Its Eu has a moment of about 6 μB, which marks it as trivalent, or nearly so. The real trivalent ion has no moment in its ground state, since its orbital moment, which is left out here, cancels its spin. r²SCAN also puts its one empty majority-spin 4f level at or just above the Fermi level, which closes any real gap or makes it far too narrow.", "The magnetic order is undecided, since the lowest states are too close to rank with confidence."]}, "run_times": {"this_property": ["Our DFT code, r²SCAN single point with density of states, 2 runs (24 atoms, 600-point k-mesh for the density of states, spin-polarised): 8.2 min (144 k-points) and 9.2 min (320 k-points) on 16 vCPUs (Intel Xeon)."]}}